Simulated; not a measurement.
{"formula": "AgAu7Ga2Sn2", "space_group": "I4/mmm", "property": "electric field gradients and quadrupole couplings", "method": {"name": "r²SCAN", "program": "dft", "known_error": "These runs use's own PAW data, which differ from the ground state's."}, "notes": ["The gradients are for atoms at rest. Vzz is the tensor's principal value of largest size. A coupling is the size of eQVzz/h, for the isotope's tabulated quadrupole moment Q (Stone, IAEA, INDC(NDS)-0833, 2021). A site's number counts its element's sites in the structure's order.", "Spin–orbit coupling is left out, which can move the gradients at and beside Au and Sn. In our tests it moved some heavy elements' by next to nothing, and Bi's in Bi₂Se₃ by over half."], "caution": "Some of these results are doubtful; see the notes after them.", "values": {"sites": {"Ag": {"Vzz_1e21_V_per_m2": 0.59, "asymmetry": 0.19}, "Au1": {"Vzz_1e21_V_per_m2": -0.89, "asymmetry": 0.29, "Vzz_axis": "along c", "isotope": "197Au", "quadrupole_coupling_size_MHz": 11.8, "highest_NQR_line_MHz": 5.98}, "Au2": {"Vzz_1e21_V_per_m2": -22.1, "asymmetry": 0.0, "Vzz_axis": "along c (towards a neighbouring Ga)", "isotope": "197Au", "quadrupole_coupling_size_MHz": 293, "highest_NQR_line_MHz": 146}, "Au3": {"Vzz_1e21_V_per_m2": 7.32, "asymmetry": 0.04, "Vzz_axis": "along c", "isotope": "197Au", "quadrupole_coupling_size_MHz": 96.8, "highest_NQR_line_MHz": 48.4}, "Ga": {"Vzz_1e21_V_per_m2": -11.3, "asymmetry": 0.0, "isotope": "69Ga", "quadrupole_coupling_size_MHz": 46.9, "highest_NQR_line_MHz": 23.5}, "Sn": {"Vzz_1e21_V_per_m2": -0.6, "asymmetry": 0.5}}}, "structure": {"cell": {"a": 3.961, "c": 32.456}, "sites": [["Ag", "2a", 0, 0, 0], ["Au", "2b", 0, 0, 0.5], ["Au", "4e", 0, 0, 0.301], ["Au", "8g", 0, 0.5, 0.0694], ["Ga", "4e", 0, 0, 0.3775], ["Sn", "4e", 0, 0, 0.2138]], "relaxed_in": "r²SCAN", "starting_structure": "a calculated one from the Alexandria database"}, "ground_state": {"method": "r²SCAN", "program": "dft", "energy_above_hull_meV_per_atom": 67, "magnetic_order": "none"}, "notes_on_the_results": {"notes": ["At Au1, a coarser mesh of k-points changes the gradient by 16%.", "At Au3, a coarser mesh of k-points changes the gradient by 8%.", "By Löwdin's projections in the DFT code, Au1's d orbitals hold 9.80 electrons, and dxy + dx²−y² − (dxz + dyz)/2 − dz² is +0.01, with z along the axis of Vzz; Au2's d orbitals hold 9.58 electrons, and dxy + dx²−y² − (dxz + dyz)/2 − dz² is +0.03, with z along the axis of Vzz; Au3's d orbitals hold 9.68 electrons, and dxy + dx²−y² − (dxz + dyz)/2 − dz² is −0.01, with z along the axis of Vzz. These counts move charge from anions to cations, so they compare only between sites with like neighbours, and to about 0.03 electron. A positive imbalance makes Vzz more positive, but uneven p orbitals, which aren't counted, often outweigh it.", "The gradient at Au1, Au2 and Au3 is less sure than the known error says. Those of linear gold(I) were 11 to 38% too small, and those of square-planar gold(III) up to 1.9 mm/s off, most of all where the measured one is near zero.", "At Ag, Ga and Sn, a coarser mesh of k-points may change the gradient by up to a quarter, or by 0.04 × 10²¹ V/m² where it is small.", "The remaining notes are on the crystal's structure and ground state.", "The crystal's relaxation began in space group C2/m with 12 atoms in the primitive cell, and ended within 0.03 Å of the higher symmetry of space group I4/mmm."]}, "run_times": {"this_property": ["r²SCAN single point with electric field gradients (12 atoms, 756 k-points): 46 s on 16 vCPUs (Intel Xeon).", "r²SCAN single point with electric field gradients on a coarser k-mesh as a check (12 atoms, 405 k-points): 2.1 min on 4 vCPUs (Intel Xeon).", "r²SCAN single point (12 atoms, 405 k-points): 28 s on 16 vCPUs (Intel Xeon).", "Together these used 28 vCPU-minutes."]}}